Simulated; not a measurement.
{"title": "H₂O₂ breaking the Si–Si back bond of (*Si)₂(*SiH)SiH, on Si(100)-(2×1), with one H on each dimer atom (doped with P)", "sort": "cleavage of a back bond", "process": "chemical etching, by neutral molecules or atoms in a vacuum, with no ions, light or solvent", "equation": "(*Si)₂(*SiH)SiH + H₂O₂(g) → (*Si)(*SiH)SiH(OH) + *Si(OH)", "notation": "A star marks an atom that is bound to the rest of the solid, a dot a dangling bond, and (g) one molecule or atom in the gas.", "surface": "Si(100)-(2×1), with one H on each dimer atom. P took the place of one Si atom below the surface, two bonds from the reacting atom. The cell is neutral.", "molecules": ["H₂O₂, hydrogen peroxide"], "series": [{"series": "A molecule breaks one of a surface atom's bonds (the proton's relay: none; the surface: Si(100)-(2×1), with one H on each dimer atom; the site: 1; the bond: to *Si (a back bond); the atom's end groups: H; the atom's bonds to the solid: 3; the dopant: P)", "what_changes": "the etchant", "here": "H₂O₂"}, {"series": "A molecule breaks one of a surface atom's bonds (the etchant: H₂O₂; the proton's relay: none; the surface: Si(100)-(2×1), with one H on each dimer atom; the site: 1; the atom's end groups: H; the atom's bonds to the solid: 3; the dopant: P; the kind of bond: one to the solid)", "what_changes": "the bond", "here": "to *Si (a back bond)"}, {"series": "A molecule breaks one of a surface atom's bonds (the etchant: H₂O₂; the proton's relay: none; the surface: Si(100)-(2×1), with one H on each dimer atom; the site: 1; the bond: to *Si (a back bond); the atom's end groups: H; the atom's bonds to the solid: 3)", "what_changes": "the dopant", "here": "P"}], "method": {"slab": "The slab was cut from the bulk crystal, with 7 atomic layers and an H-capped back. The lowest 2 layers and their H are held. For this record DFT relaxed all but the 32 held atoms of the slab's 80 (Si₅₅PH₂₄), in a periodic cell of 10.87 by 10.87 Å at 90° (1.18 nm²) that is 25 Å high. The cell's sides and the held atoms' places were set beforehand, with our DFT code, another plane-wave PAW code.", "dft": "Plane-wave PAW DFT in VASP 6.6.1, with a cutoff of 500 eV, a 2×2 mesh of k-points shifted from Γ by 0.5 and 0.5 of a step, Gaussian smearing of 0.01 eV and a dipole correction. Each gas is one molecule in a box, at the same cutoff. The PAW datasets are VASP's H_GW, O_GW_new, P_h and Si, whose projectors are applied in real space on slabs. Structures were converged on r²SCAN+rVV10's own forces, to 0.03 eV/Å unless a doubt says otherwise, by our optimiser, in which a learned potential only chooses the next point. Each energy is then a single point from a fresh start, with its total moment held at a whole number. Where a closed shell on a slab had orbitals that polarise easily, or a narrow gap, a start with opposed moments was tried too, and a triplet if that won, if the gap was narrow or, in r²SCAN+rVV10, if one atom had filled and empty levels close together. A molecule with a small gap was tried at other total moments. Other methods began from r²SCAN+rVV10's moments, and on a slab kept an open shell's total. The lowest state is given, and that search can miss a lower one. The values in HSE06-D3(BJ), rev-vdW-DF2 and RPBE are such single points on r²SCAN+rVV10's structures, and not those methods' own minima or saddles. RPBE has no dispersion term, so can put a state that dispersion binds, as it does a large adsorbed molecule, far too high. Short launches in RPBE start each run, seed its spins, and print the charges of r²SCAN+rVV10's orbitals, which they then hold still. Their energies and forces, of which VASP can warn, aren't used. HSE06's exact exchange is on VASP's coarser grid (PRECFOCK = Fast), which by an estimate puts about 1% of such cases off by 0.02 to 0.05 eV, or over 10% of a small value.", "search": "Paths were searched with the potential PET-MAD (PET-MAD-S 1.6, learned from r²SCAN without spin), with D3(BJ) added. From 2 choices of reacting atoms it relaxed 112 poses with the bonds half made, tried to climb from 18 of them to saddles, and drove the bonds from 26 other starts, and found 5 paths, repeats included. 3 of the lowest paths were then tried in DFT. A path, or another reaction altogether, may exist. Beside those counts, a second search from 40 new starts, with another learned potential, offered DFT no further path. Paths that begin after some other reaction were refused. That was so for 4 of the first search's tries, so another reaction may come first. Products with no other broken bond were also sought from every side of the bond. In a further try DFT led the etchant to the bond along 1 open line, which PET-MAD had helped to choose. It also started again from 1 saddle of earlier searches, with the product at any like bond now counting. On a line, one of the etchant's atoms was held near points 0.2 Å apart while the rest relaxed roughly, and was then let go. Saddles were sought freely from the humps of any line that ended as asked. Of 2 starts, none gave the step's new bonds with no other change, and 2 took the etchant to another atom or bond.", "zero_point_terms": "They are harmonic, from the vibrations of 14 atoms at and around the reacting bonds, with all the others held. DFT's are from central differences of 0.03 Å, which soften the turning of an X–H, so that a free H₂'s or HF's reads up to about 200i cm⁻¹. "}, "known_errors": ["Where 17 saddles from the same search were set against experiments, mostly for small molecules on silicon and metals, r²SCAN+rVV10's energy from the gas was off by 0.38 eV on average (70% of their mean size), and too low in 16. Against seven measured activation energies of eliminations from silanes, halodisilanes and germanes in the gas, r²SCAN+rVV10 with zero-point terms was off by 0.18 eV on average (8%), and missed our mark on the changes between like reactions (0.28 eV off, or about 100% of their mean size). On those molecules ωB97M-V (7%) and CCSD(T) (5%) met our marks. The highest step of one atom's removal didn't predict the measured activation energies of eight whole etches of Si and SiO₂, and missed our mark. Three of those, all by halogens or their atoms, had a stage for which no path to a stable product was found, and the other five were off by 0.8 eV on average (about 80%). These checks, and any counts of repeated searches, are from calculations in our DFT code, another code. The quickest 26 of 28 steps that were searched afresh in both codes had the same sort of outcome, though in one a search found only a part of the path. Their r²SCAN+rVV10 barriers and other energies differed by a mean 0.018 eV (under 2%), and by at most 0.05 eV but for two reaction energies (0.13 and 0.28 eV), whose searches probably found different products. The other 2 weren't compared.", "In a random 44 steps with a whole barrier, a harder search from another seed moved that by a mean 0.04 eV (3%), and lowered no highest saddle by over 0.05 eV, but in two it found only a barrier 0.3 or 0.5 eV (5 or 48%) higher. Of eight with a partial or stray path, it lowered one by 1.05 eV (75% of those barriers' mean). Of 11 with no barrier, it gave a saddle in one. ", "Energies are electronic ones, extrapolated to no smearing, with no zero-point, thermal or entropy terms and no spin–orbit coupling. They hold for this slab and coverage, and the slab's size wasn't varied for this case.", "One dopant atom in so small a slab is very heavy doping (about 2% of its Si atoms), with no depletion layer. Where its carrier leaves the band for the reacting site, the k-mesh is coarse: in our DFT code a finer one lowered two such barriers on B-doped Si by 0.09 eV (6%). "], "doubts": ["In this step both of the molecule's halves form new bonds. A step in which one atom is taken and the rest escapes as a radical wasn't searched, and may be easier.", "This is the flat monohydride, whereas a wafer that was last cleaned in HF is rougher and richer in H.", "Some of these results are doubtful; see the notes after them."], "reacting_bonds": {"mechanism_searched": "The reacting Si atom gains OH, and the Si atom from which it parts gains OH.", "where_the_product's_search_began": "directly", "bonds_to_form": ["Si49–O81", "Si48–O82"], "bonds_to_break": ["O81–O82", "Si49–Si48"]}, "outcome": "No path for this step was found, so the barrier is unknown. The search ended thus: “The etchant had already reacted where the path began.” The product is the lowest that a separate search with the potential found, relaxed by DFT.", "values": [{"quantity": "barrier", "definition": "No path was found.", "eV": null}, {"quantity": "adsorption energy", "definition": "The energy of the adsorbed complex less that of the reactants apart. It's negative where the gas binds, before it reacts. Only places near the reacting sites were searched.", "eV": {"r²SCAN+rVV10": -0.33, "HSE06-D3(BJ)": -0.28, "rev-vdW-DF2": -0.3, "RPBE": 0.16}, "agreement": "The slab's 3 methods with dispersion agree on the sign, and span 0.05 eV, or 15% of r²SCAN+rVV10's value. RPBE, without dispersion, has the opposite sign to r²SCAN+rVV10.", "zero_point_term_to_add_eV": {"r²SCAN+rVV10": 0.04}}, {"quantity": "reaction energy", "definition": "The energy of the surface after the step less that of the reactants apart. It's negative where the step releases energy.", "eV": {"r²SCAN+rVV10": -4.08, "HSE06-D3(BJ)": -3.91, "rev-vdW-DF2": -3.78, "RPBE": -3.07}, "agreement": "The slab's 3 methods with dispersion agree on the sign, and span 0.30 eV, or 7% of r²SCAN+rVV10's value. RPBE, without dispersion, has the same sign as r²SCAN+rVV10.", "zero_point_term_to_add_eV": {"r²SCAN+rVV10": 0.07}}], "notes": ["HSE06-D3(BJ)'s values, and any that build on them, are less sure for the surface before the step, the adsorbed complex and the surface after the step, where r²SCAN+rVV10's gap is under 0.3 eV, since exact exchange on so few k-points can open a false gap."], "states": {"about": "All of these are r²SCAN+rVV10's, unless a key names another method. An atom's number is its place in the cell, and a bonded neighbour is any atom within about 1.3 times the sum of the covalent radii, which at a saddle can be a mere contact. Energies count from the surface before the step, with any arriving gas far away. Stiff vibrations are the harmonic ones above 1300 cm⁻¹, of the atoms around the reacting bonds alone. An atom's moment is that within its Voronoi cell. A slab's gap and edges are those of the whole thin slab at its k-points, surface states and underside included, so they aren't the material's own. Those points omit Γ, so they can overstate even the slab's gap, and serve only to compare states. Where a molecule has no bound empty level, its LUMO is a state of its box. The dipole is the whole cell's, and is positive where its positive end is on top. Bader's charges are left out where their basins were doubtful, and on a slab with covalent bonds between like atoms, where their signs can mislead. Hirshfeld's are on another scale, and are usually several times smaller. ", "in_order": [{"state": "the surface before the step", "is": "a minimum", "lengths_Å": {"Si49–Si48": 2.34}, "stiff_vibrations_per_cm": [2151, 2155, 2162], "bonded_neighbours_Å": {"Si48": "Si36 2.34, Si49 2.34, Si56 2.35, Si33 2.37", "Si49": "H73 1.49, Si48 2.34, Si41 2.35, Si52 2.39"}, "hirshfeld_charges_e": {"Si48": -0.01, "Si49": 0.07}, "moments_muB": {"cell": 1.0}, "gap_eV": {"r²SCAN+rVV10": 0.0, "HSE06-D3(BJ)": 0.0}, "dipole_e_Å": 0.07}, {"state": "the arriving gas", "is": "a molecule of H₂O₂", "lengths_Å": {"O81–O82": 1.45}, "stiff_vibrations_per_cm": [1326, 1430, 3721, 3733], "bonded_neighbours_Å": {"O81": "H83 0.97, O82 1.45", "O82": "H84 0.97, O81 1.45"}, "hirshfeld_charges_e": {"O81": -0.16, "O82": -0.16}, "homo_lumo_gap_eV": {"r²SCAN+rVV10": 5.91, "HSE06-D3(BJ)": 7.35}}, {"state": "the adsorbed complex", "is": "a minimum off the path, the lowest that was found with the gas whole, which may lie at another site", "energy_eV": -0.33, "lengths_Å": {"O81–O82": 1.45, "H84–H74": 1.8, "H83–Si51": 2.76}, "stiff_vibrations_per_cm": [1346, 1416, 2155, 2158, 2188, 3610, 3619], "bonded_neighbours_Å": {"Si51": "H75 1.50, Si43 2.35, Si46 2.35, Si56 2.40", "H74": "Si50 1.50", "O81": "H83 0.97, O82 1.45", "O82": "H84 0.97, O81 1.45", "H83": "O81 0.97", "H84": "O82 0.97"}, "hirshfeld_charges_e": {"Si51": 0.07, "H74": -0.07, "O81": -0.12, "O82": -0.14, "H83": 0.12, "H84": 0.13}, "moments_muB": {"cell": 1.0}, "gap_eV": {"r²SCAN+rVV10": 0.0, "HSE06-D3(BJ)": 0.0}, "dipole_e_Å": 0.01}, {"state": "the surface after the step", "is": "a minimum", "energy_eV": -4.08, "lengths_Å": {"Si49–O81": 1.68, "Si48–O82": 1.72, "O81–O82": 2.34, "Si49–Si48": 3.51}, "stiff_vibrations_per_cm": [1912, 2133, 2135, 3683, 3836], "bonded_neighbours_Å": {"Si48": "O82 1.72, Si56 2.33, Si36 2.34, Si33 2.35", "Si49": "H73 1.53, O81 1.68, O82 2.04, Si52 2.37, Si41 2.40", "O81": "H83 0.96, Si49 1.68", "O82": "H84 0.97, Si48 1.72, Si49 2.04"}, "hirshfeld_charges_e": {"Si48": 0.14, "Si49": 0.22, "O81": -0.29, "O82": -0.21}, "moments_muB": {"cell": 1.0}, "gap_eV": {"r²SCAN+rVV10": 0.04, "HSE06-D3(BJ)": 0.11}, "band_edges_from_the_vacuum_eV": {"HSE06-D3(BJ)": {"highest_filled": -3.22, "lowest_empty": -3.11}}, "dipole_e_Å": 0.23, "other_bonds_since_the_reactants": "Si49–O82 formed"}]}, "structures": {"about": "Positions in Å of the reacting groups and the atoms that hold them, with the vacuum along +z. The minima and saddles are r²SCAN+rVV10's. The slab is periodic in its plane, so two bonded atoms may be printed a cell apart.", "the surface before the step": "Si33 0.00 5.44 12.46; Si36 2.72 2.72 12.22; Si41 4.17 6.70 13.60; Si48 1.43 4.00 13.69; Si49 3.24 4.93 14.84; Si52 4.93 3.24 14.84; Si56 0.50 2.21 14.91; H73 2.94 5.41 16.22", "the surface after the step": "Si33 -0.06 5.43 12.39; Si36 2.76 2.76 12.26; Si41 4.24 6.70 13.69; Si48 1.26 3.92 13.62; Si49 3.95 5.16 15.50; Si52 5.03 3.13 14.93; Si56 0.44 2.12 14.86; H73 5.27 5.56 16.16; O81 3.02 5.45 16.88; O82 2.03 4.84 14.85; H83 3.56 5.74 17.61; H84 1.52 4.96 15.66"}, "notes_on_the_results": {"doubts": ["In the surface before the step, the adsorbed complex and the surface after the step the slab has no gap over its k-points, as where a carrier spreads through it, so its total moment is only the one that was imposed. "]}, "run_times": ["r²SCAN+rVV10 relaxation in VASP, with the learned potential PET-MAD choosing the steps (80 atoms): 1,114 s on 16 vCPUs (AMD EPYC).", "r²SCAN+rVV10 single point in VASP, after a rough start in RPBE, 16 runs (80 to 84 atoms): 298 to 780 s each on 32 vCPUs (AMD EPYC, Intel Xeon).", "search for the step's paths with the learned potential PET-MAD and D3(BJ), 2 runs (84 atoms): 1,544 to 5,573 s each on 16 vCPUs (AMD EPYC).", "starts for a second search with the learned potential PET-MAD and D3(BJ), 2 runs (84 atoms): 128 to 308 s each on 8 vCPUs (AMD EPYC, Intel Xeon).", "searches for saddles and their ends with a learned potential, and not DFT, 2 runs (84 atoms): 108 to 253 s each on one shared H100.", "r²SCAN+rVV10 relaxation in VASP, with the learned potential PET-MAD choosing the steps, 12 runs (80 to 84 atoms): 457 to 2,249 s each on 32 vCPUs (AMD EPYC, Intel Xeon).", "r²SCAN+rVV10 relaxation of a molecule in VASP, with the learned potential PET-MAD choosing the steps (4 atoms): 272 s on 8 vCPUs (AMD EPYC).", "r²SCAN+rVV10 single point of a molecule in VASP, after a rough start in RPBE (4 atoms): 99 s on 8 vCPUs (AMD EPYC).", "r²SCAN+rVV10 search for saddles and their ends in VASP, with the learned potential PET-MAD choosing the steps, 2 runs (84 atoms): 28,808 to 56,212 s each on 32 vCPUs (AMD EPYC, Intel Xeon).", "search for the lowest product with the learned potential PET-MAD and D3(BJ) (84 atoms): 417 s on 16 vCPUs (AMD EPYC).", "rev-vdW-DF2 single point of a molecule in VASP, after a rough start in RPBE (4 atoms): 37 s on 8 vCPUs (AMD EPYC).", "RPBE single point of a molecule in VASP, after a rough start in RPBE (4 atoms): 22 s on 8 vCPUs (AMD EPYC).", "HSE06-D3(BJ) single point of a molecule in VASP, after a rough start in RPBE (4 atoms): 30 s on 8 vCPUs (AMD EPYC).", "rev-vdW-DF2 single point in VASP, after a rough start in RPBE, 6 runs (80 to 84 atoms): 280 to 896 s each on 16 vCPUs (AMD EPYC, Intel Xeon).", "RPBE single point in VASP, after a rough start in RPBE, 6 runs (80 to 84 atoms): 244 to 510 s each on 16 vCPUs (AMD EPYC).", "HSE06-D3(BJ) single point in VASP, after a rough start in RPBE, 6 runs (80 to 84 atoms): 771 to 9,312 s each on 32 vCPUs (AMD EPYC, Intel Xeon).", "r²SCAN+rVV10 force constants by finite differences in VASP, 7 runs (80 to 84 atoms): 3,356 to 12,419 s each on 32 vCPUs (AMD EPYC, Intel Xeon).", "r²SCAN+rVV10 force constants by finite differences in VASP (4 atoms): 442 s on 8 vCPUs (AMD EPYC).", "search for open lines to the bond with the learned potential PET-MAD and D3(BJ) (84 atoms): 725 s on 16 vCPUs (AMD EPYC).", "r²SCAN+rVV10 search for a direct attack in VASP, with the learned potential PET-MAD choosing the steps, 2 runs (84 atoms): 7,466 to 7,619 s each on 32 vCPUs (AMD EPYC).", "search for an intact product with the learned potential PET-MAD and D3(BJ) (84 atoms): 499 s on 16 vCPUs (AMD EPYC)."]}